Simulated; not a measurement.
{"formula": "CeFe3(BO3)4", "space_group": "R32", "property": "magnetic ordering temperature, exchange couplings and magnons", "method": {"name": "r²SCAN+U (U = 1 eV on Ce and 2.5 eV on Fe) fit to collinear orders' energies, with a classical Monte Carlo", "program": "The DFT code and UppASD 6.0.2", "known_error": "On oxides and fluorides with a U it was mostly too low, and came within a quarter of the measured ordering temperature for 7 of 9 in our first test but only 1 of 11 in a second, where it gave 0.1 to 2 times the measured one, and it was far too high for a ferromagnetic iodide."}, "notes": ["The couplings are from the energies of collinear orders, with the relaxed crystal held. 22 runs were made, in cells of up to 40 atoms. The k-meshes have 45 to 100 points.", "The Curie–Weiss temperature is much rougher than an ordering temperature, and can have the wrong sign where couplings compete.", "With a U the couplings and magnons may still be too strong. Classical spins order too low, which can hide that in the temperature.", "The remaining notes are on the crystal's structure and ground state.", "In our tests on oxides, the gap in r²SCAN with a U missed measured ones by 0.5 eV on average, and was about as often too wide as too narrow.", "r²SCAN+U can choose the wrong magnetic order, or give one to a crystal that really has none."], "caution": "Some of these results are doubtful; see the notes after them.", "structure": {"cell": {"a": 9.626, "c": 7.667}, "sites": [["Ce", "3a", 0, 0, 0], ["Fe", "9d", 0.5504, 0, 0], ["B", "3b", 0, 0, 0.5], ["B", "9e", 0.4464, 0, 0.5], ["O", "9e", 0.5897, 0, 0.5], ["O", "9e", 0.8564, 0, 0.5], ["O", "18f", 0.0257, 0.2154, 0.1865]], "relaxed_in": "r²SCAN+U (U = 1 eV on Ce and 2.5 eV on Fe)", "starting_structure": "a calculated one from the Alexandria database"}, "values": {"neel_temperature_K": null}, "ground_state": {"method": "r²SCAN+U", "program": "dft", "energy_above_hull_meV_per_atom": 11, "magnetic_order": "antiferromagnetic"}, "notes_on_the_results": {"notes": ["Because of the f moments of Ce, none of the figures below is given as a value.", "They are fitted to E = −Σ J e·e over pairs of unit vectors, so a positive J favours parallel spins. There are 14 couplings, out to 7.5 Å, which take in those of longer bonds. Of the couplings, 4 are too small to tell from none, and taken as none. The fit has no separate term for one bond within that reach, at 7.50 Å, so its coupling is either missing or taken in by others. The fit misses the energies by 0.07 meV per spin, where those energies span 18 meV per spin. The spins are Ce 1.0 and Fe 5.0 μB, by the orders' net moments. Spin–orbit coupling is left out, and the functional describes the f moments of Ce badly, so what follows may be far from the truth.", "The chief couplings in meV, each with the first atom's number of such neighbours and how their spins lie: Fe–Fe −5.28 (2 at 3.21 Å, opposed), −0.37 (2 at 4.43 Å, opposed), −1.06 (4 at 4.89 Å, parallel), −0.23 (2 at 5.47 Å, parallel), −1.68 (4 at 6.12 Å, opposed), −0.84 (2 at 6.12 Å, opposed), −0.21 (2 at 6.26 Å, parallel); Ce–Fe −1.13 (6 at 3.81 Å, opposed), +0.07 (3 at 5.30 Å, parallel), −0.10 (6 at 5.84 Å, parallel).", "All of one atom's couplings add up to: Ce +6.41, Fe +16.7 meV. In such a sum each counts as positive where it favours this order. In the model, parallel spins lie 18 meV per spin above this order, with the structure held.", "In the model this order is stable against every small turn, so no spiral, canting or other order lies lower.", "In a classical Monte Carlo (UppASD) it orders at 38 K, against 60 K in mean field. The Curie–Weiss temperature is −98 K for these classical spins.", "Magnons, by UppASD's linear spin-wave theory without anisotropy: their band is 13 meV wide, and long waves travel at 3.1 km/s.", "With the same couplings, quantum spins that all had one S would have mean-field and Curie–Weiss temperatures (S + 1)/S times as large as these classical ones. But the model's moments differ in size, and if the real spins do too, no such factor holds."]}, "run_times": {"this_property": ["r²SCAN+U single point, 20 runs (spin-polarised): from 39 s (40 atoms, 50 k-points) to 6.4 min (40 atoms, 45 k-points) on 16 vCPUs (Intel Xeon), summing to 53 min.", "r²SCAN+U single point, 2 runs (20 atoms, 100 k-points, spin-polarised): 1.7 to 2.1 min each on 4 vCPUs (Intel Xeon).", "UppASD, classical Heisenberg Monte Carlo temperature scan with the model's ground state and spin waves (8 spins and 84 couplings per cell, supercells of some thousands of spins): 14 s on 16 vCPUs (Intel Xeon).", "Together these used 15 vCPU-hours."]}}